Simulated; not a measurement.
{"material": "AlN, as a (0001) film at 0% biaxial strain", "wanted": "its permittivity, stiffness and piezoelectric constants", "series": ["Wurtzites, in a cell of 48 formula units, as a film at 0% strain: the host changes", "AlN, in a cell of 48 formula units, as a film: the strain changes"], "method": "Plane-wave PAW DFT in our DFT code, at 0 K, in a neutral periodic cell of 48 formula units, Al48N48, with a smooth cutoff centred at 570 eV (510 in HSE06). Structures were searched with the learned potential PET-MAD, and relaxed on the forces of r²SCAN+rVV10. The film is a bulk cell with no surfaces, whose plane is held at this strain from the same composition's stress-free wurtzite phase (positive is tensile). Its height is free. Values in r²SCAN, PBEsol and LDA are each relaxed again in that functional, on its own lattice. Gaps are between the last filled and the first empty level on four k-points that include Γ, after a search for lower electronic states, and HSE06's are on the r²SCAN+rVV10 structures. Optical permittivities and Born charges are by perturbation theory, on k-points that our DFT code refines. The ions' harmonic response, the stiffness and the Berry phases are by finite differences on the k-point (¼, ¼, ¼).", "definitions": "Permittivities are relative and at fixed strain, stiffnesses are at fixed field, and piezoelectric constants are the proper ones. All are those of one domain, with no part from moving walls, hopping defects or a change of phase. Axis 3 is c, from a cation to the anion that it bonds along c, and the tensors are averaged about it. d33f = e33/C33 and e31f = e31 − e33·C13/C33 are a clamped film's, kt² = e33²/(e33² + ε₀·ε33·C33), and the sound speed is the longitudinal one at open circuit. Stiffnesses are the slopes of the stress in the strained state, and C13 is that of σ3. The effective polar frequency is that at which one vibration with all the Born charges' strength would give the ions' part of the permittivity. The shifts are means along axis 3, for a field or a strain along it, and linearity is tested only there. Coordinations are Hoppe's effective ones.", "known_errors": ["Mean errors of r²SCAN+rVV10 against measurements at room temperature, with marks that were set beforehand: undoped wurtzites' stiffness, 5% on 15 values (mark 10%); undoped wurtzites' piezoelectric constants, 17% on 6 values (mark 20%); undoped wurtzites' static permittivity, 8% on 5 values (mark 15%); AlScN's stiffness, 5% on 14 values (mark 10%) and 8% on 6 changes with doping (mark 50%); AlScN's piezoelectric constants e, 10% on 11 values (mark 20%) and 22% on 2 changes with doping (mark 50%); AlScN's piezoelectric constants d, 13% on 7 values (mark 30%); d33 in wurtzite alloys other than AlScN, 57% on 4 values (mark 30%), which misses; their gain in d33, 37% on 6 changes with doping (mark 50%); AlN alloys' coupling, 36% on 7 values (mark 30%) and 65% on 2 changes with doping (mark 50%), which misses; AlN alloys' sound speed, 6% on 5 values (mark 7%) and 20% on 3 changes with doping (mark 50%); AlN alloys' static permittivity, 19% on 8 values (mark 20%); wurtzites' optical permittivity, 12% on 11 values (mark 10%) and 37% on 5 changes with doping (mark 50%), which misses.", "For AlN and its alloys alone, the sizes were off by these amounts: static permittivity −35 to +15% (9 values); constants e −13 to +24% (14 values); constants d −22 to +28% (9 values); coupling −4 to +94% (7 values); stiffness −16 to +14% (19 values); optical permittivity −6 to −3% (3 values).", "Most alloys' measured values are films' or resonators', and laboratories differ by up to about half, so that error may not all be the method's. Strained films, GaN's piezoelectric constants and hosts other than AlN, GaN and ZnO weren't checked against measurements.", "Against denser k-meshes, in three alloys, the semilocal permittivities, stiffnesses and e33 moved by 0.2% at most, and the shears' e by under 2%.", "In 8 polar cells VASP, along our DFT code's patterns of shifts, differed on average by 12.6% in the ions' part of ε33, 1.2% in e33 and 0.3% in C33.", "In 12 nitride alloys, the standard deviation between two or three quasi-random arrangements was 0 to 8% in e33, 1 to 12% in d33f and 0 to 5% in ε33."], "phases": {"wurtzite": {"static_permittivity_33": {"r²SCAN+rVV10": 9.15, "r²SCAN": 9.17, "PBEsol": 9.8, "LDA": 9.53}, "static_permittivity_11": {"r²SCAN+rVV10": 7.74, "r²SCAN": 7.76, "PBEsol": 8.24, "LDA": 8.05}, "optical_permittivity_33": {"r²SCAN+rVV10": 4.38, "r²SCAN": 4.37, "PBEsol": 4.77, "LDA": 4.67}, "optical_permittivity_11": {"r²SCAN+rVV10": 4.19, "r²SCAN": 4.17, "PBEsol": 4.54, "LDA": 4.44}, "e33_C_per_m2": {"r²SCAN+rVV10": 1.51, "r²SCAN": 1.47, "PBEsol": 1.59, "LDA": 1.65}, "e31_C_per_m2": {"r²SCAN+rVV10": -0.6, "r²SCAN": -0.58, "PBEsol": -0.64, "LDA": -0.67}, "e15_C_per_m2": {"r²SCAN+rVV10": -0.32, "r²SCAN": -0.3, "PBEsol": -0.34, "LDA": -0.36}, "d33f_pm_per_V": {"r²SCAN+rVV10": 3.93, "r²SCAN": 3.82, "PBEsol": 4.48, "LDA": 4.44}, "e31f_C_per_m2": {"r²SCAN+rVV10": -1.02, "r²SCAN": -0.98, "PBEsol": -1.12, "LDA": -1.17}, "thickness_coupling_kt2_percent": {"r²SCAN+rVV10": 6.8, "r²SCAN": 6.5, "PBEsol": 7.6, "LDA": 8.0}, "C33_GPa": {"r²SCAN+rVV10": 384, "r²SCAN": 384, "PBEsol": 354, "LDA": 371}, "C11_GPa": {"r²SCAN+rVV10": 409, "r²SCAN": 407, "PBEsol": 378, "LDA": 397}, "C12_GPa": {"r²SCAN+rVV10": 140, "r²SCAN": 138, "PBEsol": 136, "LDA": 144}, "C13_GPa": {"r²SCAN+rVV10": 107, "r²SCAN": 105, "PBEsol": 107, "LDA": 112}, "C44_GPa": {"r²SCAN+rVV10": 123, "r²SCAN": 123, "PBEsol": 111, "LDA": 116}, "sound_speed_along_c_km_per_s": {"r²SCAN+rVV10": 11.21, "r²SCAN": 11.2, "PBEsol": 10.84, "LDA": 10.99}, "gap_eV": {"r²SCAN+rVV10": 4.89, "r²SCAN": 4.91, "PBEsol": 4.11, "LDA": 4.42, "HSE06": 5.63}, "lattice_constants_A": {"r²SCAN+rVV10": [3.104, 4.972], "r²SCAN": [3.107, 4.978], "PBEsol": [3.113, 4.983], "LDA": [3.088, 4.944]}, "what_explains_them_in_r²SCAN+rVV10": {"c_over_a": 1.602, "mean_u": 0.3817, "least_and_most_buckling_of_a_column_A": [0.59, 0.59], "volume_per_cation_site_A3": 20.74, "density_g_per_cm3": 3.282, "by_element": {"Al": {"coordination": 4.0, "bond_A": 1.889, "bader_charge_e": 2.5, "born_charge_11_33_e": [2.53, 2.68], "shift_against_N_pm_per_MV_per_cm": 0.2, "shift_against_N_pm_per_percent_of_strain": 0.94}, "N": {"coordination": 4.0, "bond_A": 1.889, "bader_charge_e": -2.5, "born_charge_11_33_e": [-2.53, -2.68]}}, "mean_stress_in_the_plane_GPa": 0.0, "effective_polar_frequency_11_33_per_cm": [680, 624], "ions'_part_of_the_permittivity_33": {"linear": 4.77, "between fields of ±1 MV/cm": 4.76}, "with_the_ions_clamped": {"e33_C_per_m2": -0.43, "C33_GPa": 474}, "ions'_part_of_e33_C_per_m2": {"linear": 1.94, "between strains of ±0.5%": 1.94}}}}, "changes": {"from": "AlN, stress-free", "the wurtzite phase's static permittivity along c": {"r²SCAN+rVV10": 0.0, "r²SCAN": 0.0, "PBEsol": 0.01, "LDA": 0.0, "methods_agree_on_the_sign": "too close to tell"}, "the wurtzite phase's e33, in C/m²": {"r²SCAN+rVV10": 0.0, "r²SCAN": 0.01, "PBEsol": 0.0, "LDA": 0.01, "methods_agree_on_the_sign": "too close to tell"}, "the wurtzite phase's d33 with its plane clamped, in pm/V": {"r²SCAN+rVV10": 0.01, "r²SCAN": 0.01, "PBEsol": 0.0, "LDA": 0.01, "methods_agree_on_the_sign": "too close to tell"}, "the wurtzite phase's thickness coupling kt², in %": {"r²SCAN+rVV10": 0.0, "r²SCAN": 0.1, "PBEsol": 0.0, "LDA": 0.1, "methods_agree_on_the_sign": "too close to tell"}, "the wurtzite phase's C33, in GPa": {"r²SCAN+rVV10": 0, "r²SCAN": 0, "PBEsol": 0, "LDA": 0, "methods_agree_on_the_sign": "too close to tell"}}, "r²SCAN+rVV10_structure_of_the_wurtzite_phase": {"cell_A": [[9.311, 0.0, 0.0], [0.0, 10.752, 0.0], [0.0, 0.0, 9.944]], "fractional_positions": {"Al": "0.0000 0.0000 0.0000; 0.1667 0.2500 0.0000; 0.0000 0.1667 0.2500; 0.1667 0.4167 0.2500; 0.0000 0.0000 0.5000; 0.1667 0.2500 0.5000; 0.0000 0.1667 0.7500; 0.1667 0.4167 0.7500; 0.0000 0.5000 0.0000; 0.1667 0.7500 0.0000; 0.0000 0.6667 0.2500; 0.1667 0.9167 0.2500; 0.0000 0.5000 0.5000; 0.1667 0.7500 0.5000; 0.0000 0.6667 0.7500; 0.1667 0.9167 0.7500; 0.3333 0.0000 0.0000; 0.5000 0.2500 0.0000; 0.3333 0.1667 0.2500; 0.5000 0.4167 0.2500; 0.3333 0.0000 0.5000; 0.5000 0.2500 0.5000; 0.3333 0.1667 0.7500; 0.5000 0.4167 0.7500; 0.3333 0.5000 0.0000; 0.5000 0.7500 0.0000; 0.3333 0.6667 0.2500; 0.5000 0.9167 0.2500; 0.3333 0.5000 0.5000; 0.5000 0.7500 0.5000; 0.3333 0.6667 0.7500; 0.5000 0.9167 0.7500; 0.6667 0.0000 0.0000; 0.8333 0.2500 0.0000; 0.6667 0.1667 0.2500; 0.8333 0.4167 0.2500; 0.6667 0.0000 0.5000; 0.8333 0.2500 0.5000; 0.6667 0.1667 0.7500; 0.8333 0.4167 0.7500; 0.6667 0.5000 0.0000; 0.8333 0.7500 0.0000; 0.6667 0.6667 0.2500; 0.8333 0.9167 0.2500; 0.6667 0.5000 0.5000; 0.8333 0.7500 0.5000; 0.6667 0.6667 0.7500; 0.8333 0.9167 0.7500", "N": "0.0000 0.0000 0.1908; 0.1667 0.2500 0.1908; 0.0000 0.1667 0.4409; 0.1667 0.4167 0.4408; 0.0000 0.0000 0.6909; 0.1667 0.2500 0.6909; 0.0000 0.1667 0.9409; 0.1667 0.4167 0.9409; 0.0000 0.5000 0.1909; 0.1667 0.7500 0.1909; 0.0000 0.6667 0.4409; 0.1667 0.9167 0.4408; 0.0000 0.5000 0.6909; 0.1667 0.7500 0.6909; 0.0000 0.6667 0.9409; 0.1667 0.9167 0.9408; 0.3333 0.0000 0.1908; 0.5000 0.2500 0.1909; 0.3333 0.1667 0.4408; 0.5000 0.4167 0.4409; 0.3333 0.0000 0.6908; 0.5000 0.2500 0.6909; 0.3333 0.1667 0.9408; 0.5000 0.4167 0.9409; 0.3333 0.5000 0.1909; 0.5000 0.7500 0.1908; 0.3333 0.6667 0.4408; 0.5000 0.9167 0.4408; 0.3333 0.5000 0.6909; 0.5000 0.7500 0.6908; 0.3333 0.6667 0.9408; 0.5000 0.9167 0.9408; 0.6667 0.0000 0.1908; 0.8333 0.2500 0.1909; 0.6667 0.1667 0.4409; 0.8333 0.4167 0.4409; 0.6667 0.0000 0.6909; 0.8333 0.2500 0.6909; 0.6667 0.1667 0.9408; 0.8333 0.4167 0.9409; 0.6667 0.5000 0.1909; 0.8333 0.7500 0.1909; 0.6667 0.6667 0.4409; 0.8333 0.9167 0.4408; 0.6667 0.5000 0.6909; 0.8333 0.7500 0.6909; 0.6667 0.6667 0.9408; 0.8333 0.9167 0.9408"}}, "run_times": ["one phase's search with PET-MAD, and its r²SCAN+rVV10 relaxations in our DFT code (96 atoms): 56 s on 4 vCPUs (AMD EPYC).", "one phase's r²SCAN+rVV10 relaxations in our DFT code as a clamped film, with starts and steps from PET-MAD (96 atoms): 55 s on 4 vCPUs (AMD EPYC).", "r²SCAN+rVV10 relaxations and responses to fields and strains, for 1 phase, in our DFT code (96 atoms): 741 s on 8 vCPUs (AMD EPYC).", "the phases relaxed again in r²SCAN, in our DFT code, with steps from PET-MAD (96 atoms): 56 s on 4 vCPUs (AMD EPYC).", "r²SCAN relaxations and responses to fields and strains, for 1 phase, in our DFT code (96 atoms): 533 s on 8 vCPUs (AMD EPYC).", "the phases relaxed again in PBEsol, in our DFT code, with steps from PET-MAD (96 atoms): 51 s on 4 vCPUs (AMD EPYC).", "PBEsol relaxations and responses to fields and strains, for 1 phase, in our DFT code (96 atoms): 392 s on 8 vCPUs (AMD EPYC).", "the phases relaxed again in LDA, in our DFT code, with steps from PET-MAD (96 atoms): 36 s on 4 vCPUs (AMD EPYC).", "LDA relaxations and responses to fields and strains, for 1 phase, in our DFT code (96 atoms): 357 s on 8 vCPUs (AMD EPYC).", "HSE06 single points in our DFT code, with a search for lower electronic states (96 atoms): 11 s on one H100."]}